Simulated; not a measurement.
{"material": "amorphous SiO₂/largely crystalline HfO₂ with an oxide layer of 75% Ta and 25% V", "family": "dipole layers between amorphous silica and largely crystalline hafnia", "design": {"dopant": "Ta", "codopant": "V", "share": 25}, "added_cations_1e14_per_cm2": {"Ta": 5.44, "V": 1.81}, "method": "Learned potentials made this structure. NEP89 quenched the two films, and PET-MAD relaxed them, and then, with every mass set to 25 u, melted the middle of the stack at 5000 K, held it at 3200 K for 4.5 ps, cooled it to 1400 K in 9 ps and then to 100 K, and relaxed it. r²SCAN at 500 eV (PAW, Γ point, dipole correction) then relaxed it for up to 12 steps, towards 0.12 eV/Å. Atoms tagged 0 stayed where the potentials put them, and those tagged 2 moved as one body. The undoped stacks' and crystalline oxides' values were calculated beforehand in the DFT code, with the same PAW files. A threshold shift is the vacuum step of a blank, which is the same stack with a layer of HfO₂, less this stack's.", "check_against_measurements": "This method missed its check: for six elements, differences between mean shifts were 0.32 V off, where 0.25 was allowed and predicting no change gives 0.44. That supports a large change's direction, and not its size. The other quantities are unchecked. No measured shift was compared for V.", "limits": "There is no silicon channel, gate metal or fixed charge, and the layer was put at the interface by hand. The potentials have no explicit long-range electrostatics. PET-MAD's energies favour large dipoles more than r²SCAN's do, so it probably exaggerates differences between layers. The slab's free faces can set its gap. The melt's height is fixed by an assumed volume for each oxide, which the added thickness mostly repeats.", "note": "This is one small glass. Its step scatters from glass to glass by 0.6 to 1.2 V, depending on the layer, so only the mean of many is a prediction. A state's shares are as the DFT code divides it among the atoms, and another division would give other shares.", "zero_of_the_shifts": "The blank only adds HfO₂ to HfO₂, which should shift nothing, yet its vacuum step lies 0.26 ± 0.05 V from that of the stack with no layer, for an unknown cause. So the zero of these shifts is unsure by about that much, and those from the blank were mostly more negative than the measured ones. This layer's mean shift is negative from the blank and positive from the stack with no layer, so the calculation doesn't show which way it moves a threshold.", "threshold_shift_of_all_cells_V": {"mean": -0.199, "standard_error": 0.051, "cells": 126, "mean_from_the_stack_with_no_layer": 0.058}, "r2SCAN": {"vacuum_step_hafnia_less_silica_eV": -1.183, "slab_gap_eV": 2.641, "highest_filled_state_shares": {"Si": 0.0, "O": 0.95, "Hf": 0.04, "V": 0.0, "Ta": 0.01}, "lowest_empty_state_shares": {"Si": 0.02, "O": 0.27, "Hf": 0.01, "V": 0.69, "Ta": 0.01}, "threshold_shift_V": -0.189, "largest_force_left_eV_per_angstrom": 0.07, "dopants": {"Ta": {"effective_coordination_number": 5.35, "oxygen_bond_angstrom": 1.971, "share_of_its_oxygens_on_Si": 0.34, "share_of_its_oxygens_on_Hf": 0.69}, "V": {"effective_coordination_number": 3.85, "oxygen_bond_angstrom": 1.726, "share_of_its_oxygens_on_Si": 0.38, "share_of_its_oxygens_on_Hf": 0.5}}, "Si_O_Si_bridges": 41, "oxygens_on_one_Si": 14, "O_O_bonds": 0}, "structure_from_the_learned_potentials": {"cell_angstrom": [10.5, 10.5, 30.0], "elements": "Si Si Si O Si O Si O O O O Si Si Si Si O O Si O Si Si O O Si O Si O O Si O O Si O Si O Si Si O Si Si Si O O O O O O O O Si O O O O Si O O O O O O O O O O O O O O O O O O Hf Hf O O O O O O O O O Hf O O O O O O O O Hf O O O Hf O Hf O O Hf O Hf Hf Hf O O O Hf O O Hf Hf O O Hf O O Hf Hf O O O Hf Hf O O Hf Hf O Hf O O O O Hf Hf O O Hf O O O O O O O O O O V Ta Ta O O O O O O V O O O O Ta Ta O Ta Ta O", "tags": "1011110001110111010111011010011010000100011100000101010010010000010101112111121121112221222121112212112211222222221122221121211112112121121212211111111111111111111111111111", "positions_angstrom": [[4.795, 7.142, 13.567], [4.583, 10.281, 6.286], [4.545, 6.22, 10.627], [9.786, 10.4, 12.277], [10.179, 8.834, 12.151], [8.063, 3.973, 10.293], [7.96, 3.932, 8.672], [3.571, 0.845, 5.528], [2.392, 4.998, 7.79], [7.822, 4.51, 13.987], [5.741, 6.921, 9.792], [8.349, 5.32, 11.148], [2.43, 1.911, 6.045], [8.08, 9.893, 17.654], [4.558, 3.154, 10.581], [2.933, 0.764, 10.036], [4.439, 0.126, 7.889], [2.294, 1.703, 11.22], [9.932, 1.533, 7.545], [9.164, 3.813, 13.302], [9.69, 1.297, 11.467], [4.374, 6.925, 12.034], [4.771, 2.489, 9.067], [1.966, 8.264, 14.095], [5.025, 4.668, 10.708], [3.667, 1.329, 8.691], [3.153, 6.386, 9.857], [2.744, 3.464, 5.617], [8.448, 7.494, 6.843], [9.034, 7.982, 12.941], [1.167, 8.438, 12.687], [3.612, 7.319, 6.573], [1.484, 6.855, 14.772], [7.721, 10.218, 6.105], [0.664, 5.128, 5.924], [2.115, 6.365, 8.622], [6.062, 6.389, 8.312], [9.027, 2.38, 12.526], [2.249, 4.91, 6.166], [8.604, 1.15, 8.398], [9.87, 1.815, 5.941], [2.948, 3.162, 10.906], [10.206, 8.526, 10.559], [8.707, 6.45, 10.1], [9.361, 3.34, 5.603], [0.924, 1.578, 5.476], [7.606, 2.42, 8.213], [9.434, 7.773, 8.121], [8.337, 8.736, 5.803], [9.925, 7.315, 9.546], [4.711, 6.505, 7.452], [5.252, 2.216, 11.759], [7.852, 10.403, 7.717], [9.563, 4.938, 12.17], [9.651, 4.77, 6.347], [9.295, 4.494, 7.92], [0.694, 6.369, 9.337], [6.132, 10.405, 5.759], [3.072, 6.178, 5.517], [10.369, 3.891, 14.388], [4.128, 8.732, 5.987], [7.008, 7.414, 7.537], [8.808, 6.131, 6.013], [6.715, 4.896, 8.301], [2.352, 7.602, 7.583], [3.348, 9.614, 16.624], [8.712, 0.802, 5.361], [3.594, 8.126, 14.09], [2.51, 1.845, 7.672], [8.958, 1.055, 10.01], [7.229, 5.994, 12.097], [0.703, 1.795, 11.161], [8.553, 1.529, 24.565], [3.052, 6.782, 20.523], [8.196, 6.7, 20.484], [7.131, 4.888, 20.527], [4.451, 8.415, 20.982], [8.523, 3.28, 22.611], [7.81, 4.518, 16.843], [4.123, 3.54, 18.89], [0.868, 8.515, 24.639], [4.347, 9.996, 19.095], [4.488, 5.041, 20.913], [1.653, 1.304, 16.994], [4.678, 5.017, 23.095], [8.557, 8.521, 24.575], [8.52, 10.268, 22.619], [7.067, 9.937, 18.955], [5.797, 3.27, 22.799], [3.307, 1.522, 24.577], [8.526, 6.779, 22.609], [4.243, 1.548, 21.031], [0.553, 6.774, 22.81], [3.046, 3.227, 20.552], [9.361, 6.426, 15.086], [9.692, 3.34, 19.379], [3.309, 8.512, 24.565], [7.267, 6.77, 24.191], [1.764, 1.702, 20.501], [9.933, 5.025, 23.096], [7.17, 1.269, 20.859], [2.171, 4.348, 15.921], [7.262, 3.275, 24.191], [3.274, 6.751, 22.617], [0.538, 8.504, 19.294], [3.0, 10.421, 20.522], [9.933, 8.52, 23.108], [3.268, 10.274, 22.62], [3.268, 3.262, 22.611], [3.307, 5.008, 24.571], [9.934, 1.523, 23.103], [0.866, 1.523, 24.633], [0.864, 5.023, 24.629], [7.265, 10.272, 24.199], [8.515, 6.518, 17.05], [9.717, 5.285, 20.985], [0.545, 3.273, 22.813], [2.018, 10.268, 24.209], [6.118, 8.518, 24.623], [0.546, 10.27, 22.825], [8.112, 3.066, 20.546], [5.587, 5.009, 19.11], [6.112, 5.021, 24.62], [7.002, 6.607, 18.65], [8.554, 5.029, 24.562], [0.418, 5.076, 19.317], [3.157, 3.078, 17.165], [5.093, 0.421, 14.269], [7.071, 8.435, 20.695], [2.017, 6.765, 24.202], [5.204, 10.472, 16.277], [1.453, 10.316, 19.088], [4.676, 1.522, 23.101], [6.7, 2.735, 15.512], [6.114, 1.528, 24.624], [9.646, 1.238, 20.814], [1.608, 6.782, 19.018], [4.685, 8.516, 23.098], [0.395, 1.638, 18.865], [5.792, 10.272, 22.815], [5.697, 8.779, 17.288], [2.017, 3.269, 24.2], [5.799, 6.767, 22.8], [1.607, 3.385, 18.563], [4.442, 1.612, 16.902], [6.957, 6.409, 15.593], [8.462, 8.545, 16.921], [1.911, 4.963, 20.71], [5.044, 4.593, 16.919], [7.323, 0.522, 16.724], [0.777, 8.832, 17.213], [4.378, 3.017, 14.281], [1.756, 10.051, 16.561], [5.54, 8.545, 19.196], [7.756, 2.6, 17.101], [10.409, 5.378, 17.171], [6.265, 7.868, 13.694], [9.499, 2.062, 17.193], [1.938, 8.54, 20.77], [9.536, 6.854, 18.945], [4.959, 5.652, 14.234], [4.474, 1.717, 13.313], [4.5, 6.805, 19.018], [2.86, 1.24, 12.689], [1.52, 9.652, 14.85], [9.342, 10.336, 18.691], [6.135, 4.622, 15.413], [0.641, 5.298, 15.444], [6.94, 2.955, 18.778], [7.846, 6.742, 13.77], [8.246, 10.282, 20.57], [9.636, 8.669, 20.885]]}, "structure_after_r2SCAN": {"cell_angstrom": [10.5, 10.5, 30.0], "elements": "Si Si Si O Si O Si O O O O Si Si Si Si O O Si O Si Si O O Si O Si O O Si O O Si O Si O Si Si O Si Si Si O O O O O O O O Si O O O O Si O O O O O O O O O O O O O O O O O O Hf Hf O O O O O O O O O Hf O O O O O O O O Hf O O O Hf O Hf O O Hf O Hf Hf Hf O O O Hf O O Hf Hf O O Hf O O Hf Hf O O O Hf Hf O O Hf Hf O Hf O O O O Hf Hf O O Hf O O O O O O O O O O V Ta Ta O O O O O O V O O O O Ta Ta O Ta Ta O", "tags": "1011110001110111010111011010011010000100011100000101010010010000010101112111121121112221222121112212112211222222221122221121211112112121121212211111111111111111111111111111", "positions_angstrom": [[4.768, 6.954, 13.595], [4.583, 10.281, 6.286], [4.537, 6.18, 10.625], [9.785, 10.29, 12.295], [10.151, 8.714, 12.186], [8.039, 3.924, 10.289], [7.96, 3.932, 8.672], [3.571, 0.845, 5.528], [2.392, 4.998, 7.79], [7.762, 4.334, 13.902], [5.734, 6.89, 9.8], [8.341, 5.261, 11.142], [2.43, 1.911, 6.045], [7.992, 9.529, 17.552], [4.531, 3.108, 10.606], [2.93, 0.724, 10.013], [4.439, 0.126, 7.889], [2.268, 1.632, 11.203], [9.932, 1.533, 7.545], [9.112, 3.66, 13.239], [9.673, 1.167, 11.45], [4.377, 6.859, 12.045], [4.771, 2.489, 9.067], [1.904, 7.999, 14.092], [4.997, 4.623, 10.718], [3.667, 1.329, 8.691], [3.146, 6.374, 9.861], [2.744, 3.464, 5.617], [8.448, 7.494, 6.843], [9.01, 7.865, 12.991], [1.144, 8.266, 12.675], [3.612, 7.319, 6.573], [1.44, 6.546, 14.662], [7.721, 10.218, 6.105], [0.664, 5.128, 5.924], [2.115, 6.365, 8.622], [6.062, 6.389, 8.312], [8.953, 2.248, 12.455], [2.249, 4.91, 6.166], [8.604, 1.15, 8.398], [9.87, 1.815, 5.941], [2.915, 3.099, 10.918], [10.166, 8.451, 10.586], [8.706, 6.378, 10.086], [9.361, 3.34, 5.603], [0.924, 1.578, 5.476], [7.606, 2.42, 8.213], [9.434, 7.773, 8.121], [8.337, 8.736, 5.803], [9.906, 7.272, 9.539], [4.711, 6.505, 7.452], [5.19, 2.162, 11.802], [7.852, 10.403, 7.717], [9.537, 4.84, 12.167], [9.651, 4.77, 6.347], [9.295, 4.494, 7.92], [0.688, 6.349, 9.32], [6.132, 10.405, 5.759], [3.072, 6.178, 5.517], [10.33, 3.641, 14.306], [4.128, 8.732, 5.987], [7.008, 7.414, 7.537], [8.808, 6.131, 6.013], [6.715, 4.896, 8.301], [2.352, 7.602, 7.583], [3.253, 9.18, 16.658], [8.712, 0.802, 5.361], [3.543, 7.898, 14.154], [2.51, 1.845, 7.672], [8.949, 0.964, 9.994], [7.214, 5.934, 12.084], [0.677, 1.696, 11.154], [8.427, 1.054, 24.46], [2.968, 6.312, 20.42], [8.091, 6.264, 20.4], [7.033, 4.434, 20.411], [4.348, 7.932, 20.873], [8.396, 2.805, 22.505], [7.697, 4.171, 16.76], [4.089, 3.071, 18.786], [0.742, 8.04, 24.533], [4.314, 9.553, 19.021], [4.382, 4.578, 20.803], [1.579, 0.898, 16.933], [4.551, 4.542, 22.989], [8.43, 8.046, 24.469], [8.394, 9.794, 22.513], [7.018, 9.446, 18.866], [5.671, 2.796, 22.693], [3.181, 1.047, 24.472], [8.399, 6.304, 22.504], [4.129, 1.083, 20.926], [0.426, 6.299, 22.704], [2.962, 2.764, 20.43], [9.319, 6.158, 15.057], [9.653, 2.852, 19.238], [3.182, 8.038, 24.46], [7.14, 6.296, 24.086], [1.68, 1.224, 20.303], [9.807, 4.55, 22.991], [7.069, 0.848, 20.73], [2.122, 4.031, 15.859], [7.135, 2.8, 24.086], [3.147, 6.276, 22.512], [0.454, 8.019, 19.193], [2.927, 9.954, 20.392], [9.807, 8.045, 23.002], [3.141, 9.799, 22.515], [3.142, 2.787, 22.506], [3.18, 4.533, 24.466], [9.807, 1.048, 22.998], [0.74, 1.048, 24.528], [0.737, 4.548, 24.524], [7.138, 9.798, 24.094], [8.466, 6.144, 16.992], [9.573, 4.762, 20.87], [0.419, 2.798, 22.707], [1.891, 9.794, 24.103], [5.991, 8.043, 24.517], [0.42, 9.795, 22.72], [8.066, 2.627, 20.423], [5.51, 4.565, 19.011], [5.986, 4.547, 24.515], [6.908, 6.227, 18.588], [8.427, 4.554, 24.456], [0.342, 4.604, 19.227], [3.156, 2.712, 17.031], [5.004, 0.176, 14.182], [6.949, 7.992, 20.631], [1.89, 6.29, 24.096], [5.085, 10.019, 16.17], [1.407, 9.829, 18.857], [4.55, 1.047, 22.995], [6.673, 2.446, 15.31], [5.988, 1.053, 24.518], [9.547, 0.808, 20.775], [1.528, 6.305, 18.937], [4.558, 8.041, 22.993], [0.359, 1.225, 18.672], [5.666, 9.797, 22.709], [5.622, 8.351, 17.188], [1.891, 2.794, 24.094], [5.672, 6.292, 22.695], [1.575, 2.997, 18.434], [4.371, 1.181, 16.785], [6.9, 6.115, 15.569], [8.407, 8.18, 16.845], [1.804, 4.487, 20.633], [4.969, 4.203, 16.824], [7.179, 0.144, 16.647], [0.674, 8.27, 17.144], [4.248, 2.767, 14.38], [1.658, 9.602, 16.657], [5.482, 8.066, 19.103], [7.685, 2.206, 16.927], [10.334, 4.983, 17.09], [6.216, 7.707, 13.796], [9.426, 1.716, 16.952], [1.849, 8.1, 20.65], [9.454, 6.404, 18.884], [4.938, 5.424, 14.163], [4.416, 1.536, 13.318], [4.41, 6.341, 18.912], [2.818, 1.117, 12.661], [1.422, 9.323, 14.917], [9.236, 10.056, 18.571], [6.088, 4.327, 15.327], [0.62, 4.998, 15.384], [6.926, 2.519, 18.638], [7.815, 6.581, 13.788], [8.163, 9.873, 20.477], [9.529, 8.222, 20.763]]}, "run_times": ["melt and quench of 2 cells with the learned potential PET-MAD, 64 runs (172 atoms): 2,149 to 5,078 s each on 4 vCPUs (AMD EPYC, Intel Xeon).", "r²SCAN relaxation, 128 runs (172 atoms): 144 to 738 s each on 16 vCPUs (AMD EPYC, Intel Xeon).", "HSE06 single point, 4 runs (172 atoms): 580 to 1,245 s each on 16 vCPUs (AMD EPYC, Intel Xeon)."]}